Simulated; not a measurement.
{"what": "Modifying a surface, as before an etch: O replaced by 2 F, on a rearranged form of fluorinated wurtzite ZnO(10-10), with F", "coverage": "6 exchanges in the cell, which is 4.5 per nm², or 3/4 for each (1×1) cell of the unreconstructed face", "series": "The coverage changes, through 1, 2, 3, 4 and 6 in the cell.", "method": "Plane-wave PAW DFT in our DFT code, with a smooth cutoff centred on 570 eV, a Γ-centred 2×2 mesh, a dipole correction, and Gaussian smearing of 0.02 eV, extrapolated to zero. Slabs and gases were relaxed in r²SCAN+rVV10. RPBE, rev-vdW-DF2 and HSE06 are single points on the r²SCAN+rVV10 structures and lattice, and of those only rev-vdW-DF2 has dispersion. The cell keeps the untreated lattice, so a modified layer can be strained. Energies have no zero-point, thermal or spin–orbit terms, and none is a barrier. Each slab's energy had a search for lower electronic states, spin-polarised ones included (a lighter one in HSE06). Each gas is the lowest of a few shapes, in each functional's own lowest spin, which needn't be the measured ground state.", "starting_surface": "Zn₆₄F₃₂O₄₈, over 134.1 Å². The slab was cut from the bulk crystal, with 4 bilayers, of which the lowest 2 are held. Some of the top layer's O were each exchanged for two F, at places that were sought with the learned potential PET-MAD and ranked in r²SCAN+rVV10. That layer is an oxyfluoride, with about a quarter of the F below the surface. Its back has the same ending, which is held too. All that, and any count in its name, describes the surface as it was first made. A further search with nothing added, on learned potentials and then in DFT, found a rearranged form, which is the start here. Its energy against the first, in eV a cell, is -1.62 in r²SCAN+rVV10, -2.11 in RPBE and -1.62 in rev-vdW-DF2. Back bonds broken: 16 Zn–F and 8 Zn–O. New ones: 8 Zn–F and 12 Zn–O. Atoms other than H, N, O, S and halogens that lie over 1.2 Å from the first places that they best match: 4 Zn (up to 3.6 Å; 2 lifted, by up to 1.5). Its top, from which heights count, lies 0.9 Å above the first form's. A real surface needn't have this form.", "search": "Basin hopping with short anneals, on the learned potentials PET-MAD-XS and PET-MAD-S (1.6), which have no spin, tried 12,175 structures, with the added atoms on the surface, in its bonds and beneath it. From the lowest, 400 more were tried on another learned potential. The lowest from a search that began on the surface as it was first made was a start and a candidate too. The surface's own atoms could move, but none was added or lost beyond the exchange, which fixes only the net composition. A structure didn't count if a molecule had come off, if two like added atoms had bonded, if one lay among the held atoms, or if it stood over 6 Å above the starting top. DFT calculated 21 of them and relaxed 18, with PET-MAD-S choosing the optimiser's steps. The lowest in this cell needn't be the real surface's form, nor one that it can reach.", "known_errors": "This surface's values haven't been checked against measurements. On elemental metals, r²SCAN+rVV10 overbound 14 measured adatoms by a mean 12% of their bonds (0.41 eV), and RPBE erred by 5%. Against nine measured enthalpies of reactions among main-group gases, the bare electronic energies were off by a mean 2% (0.16 eV) in r²SCAN+rVV10, 8% in RPBE, 5% in rev-vdW-DF2 and 2% in HSE06. Against four of tungsten's fluorides, which also lack spin–orbit coupling, r²SCAN+rVV10 overbound by a mean 7% (0.9 eV). Removal energies haven't been checked against measurements, and aren't etch rates. They can jump by several eV between coverages, with how well the hole heals. Of about 1,600 whose remaining atoms another calculation also reached, a fifth were over 10% lower with the rest in its lowest known form. RPBE's removal energies can be far below the others'. In one test each on Si, TiN and HfO₂, relaxing the slabs in RPBE at its own volume raised them by 1, 5 and 19% (up to 0.65 eV), which closed under a fifth of that difference. A second search, twice as hard and from another seed, ended over 0.05 eV a cell above or below the first in 3 of 78 plain overlayers, and in 33 of 76 rebuilt layers. Those 33 differed by a median 3% of the mean reaction energy (0.04 eV), and four by over 10%. On the same structures and one k-point, VASP differed from our DFT code by a mean 0.7% in both 173 reaction energies (0.01 eV) and 100 removal energies (0.03 eV). Lower structures can still have been missed. A rebuilt layer's shift of levels depends on the structure that its search ended in, which all the methods share. In 76 such layers a second search moved it by a mean 22% (0.24 eV) in r²SCAN+rVV10, and by up to 2 eV, with a change of sign. It moved 78 plain overlayers' shifts by a mean 4%, and seven of those by 0.05 to 0.5 eV.", "lowest_structure_in_r²SCAN+rVV10": "Back bonds broken in the cell, besides those of the atoms that were exchanged: 8 (5 of them to the starting surface's bridging OH, NHₓ or F). Added atoms that lie beneath a neighbour: 9. Atoms other than H, N, O, S and halogens that lie over 1.2 Å from the starting places that they best match: 5 Zn (up to 3.5 Å). New bonds among the surface's own atoms: 2 Zn–O and 16 Zn–F. These changes count from the rearranged start. Of the back bonds of the surface as it was first made it breaks fewer (4), so some may only undo that rearrangement.", "reaction_energies_eV (negative is downhill)": [{"reaction": "O(surface) + 2 HF(g) → 2 F(surface) + H₂O(g)", "mean_from_the_starting_surface": {"r²SCAN+rVV10": -1.3, "RPBE": -0.26, "rev-vdW-DF2": -0.83, "HSE06": -0.76}, "methods_on_its_sign": "they agree", "mean_from_4_to_6_in_the_cell": {"r²SCAN+rVV10": -1.34, "RPBE": -0.24, "rev-vdW-DF2": -0.87, "HSE06": -0.79}}, {"reaction": "O(surface) + F₂(g) → 2 F(surface) + 1/2 O₂(g)", "mean_from_the_starting_surface": {"r²SCAN+rVV10": -4.44, "RPBE": -3.29, "rev-vdW-DF2": -3.83, "HSE06": -3.95}, "methods_on_its_sign": "they agree"}], "taking_off_an_atom": {"about": "The energy to take one atom of the surface into the gas, alone or with ligands from within 5 Å. PET-MAD-S ranked up to 12 unlike atoms that have enough within that reach, mostly with only their own and the nearest others, and DFT relaxed what the easiest of those left behind. That had no further search, so each value is an upper bound on its reaction's energy in this cell. A lone atom was taken from a modified site. Bonds and moves are net changes, since a like atom can drop into the hole. Only these products were tried.", "from_this_surface": [{"leaves_as": "ZnF₂(g)", "its_unpaired_electrons_in_r²SCAN+rVV10": 0, "energy_eV": {"r²SCAN+rVV10": 3.47, "RPBE": 1.7, "rev-vdW-DF2": 2.74, "HSE06": 2.68}, "methods_on_the_sign": "they agree", "bonds_cut": {"Zn–O": 1, "Zn–F": 4}, "net_bonds_gained_by_the_rest": {"Zn–F": 2}, "its_ligands": "It had 2 of its 2 ligands already.", "atoms_tried": 12, "largest_move_of_the_rest_Å": 0.42}]}, "the_modified_layer": {"about": "All in r²SCAN+rVV10, as means over each group. For the surface's own atoms, two numbers are the values before and after the modification. Bonds are judged by distance. A back bond joins two of the starting surface's atoms, other than H and terminal groups, and counts as broken once it's 25% longer or another atom has gone into it. ICOHP (more negative for a stronger covalent bond, and not a bond energy) and the bond order ICOBI come from our DFT code's own, still provisional projection, and compare only between bonds of the same elements. Bader's charges are left out where their basins are in doubt. Löwdin's depend on the projection, and show only trends. The starting surface already has atoms like the added ones, so which count as added, here and in the structure, goes only by matching their places, and differs from the net change. That also counts any contact that has only slipped across our limit for a bond, with hardly a move.", "added_atoms": [{"atoms": "7 F, bonded to 3 Zn, with at least one of those over 0.6 Å above it", "height_over_those_Å": -0.3, "Bader_charge_e": -0.78, "Löwdin_charge_e": -0.73, "F–Zn": {"length_Å": 2.076, "range_Å": [1.94, 2.31], "ICOHP_eV": -1.1, "ICOBI": 0.12}}, {"atoms": "2 F, bonded to 4 Zn, with at least one of those over 0.6 Å above it", "height_over_those_Å": -0.37, "Bader_charge_e": -0.79, "Löwdin_charge_e": -0.72, "F–Zn": {"length_Å": 2.173, "range_Å": [2.05, 2.34], "ICOHP_eV": -0.87, "ICOBI": 0.09}}, {"atoms": "2 F, bonded to 2 Zn", "height_over_those_Å": 0.75, "Bader_charge_e": -0.75, "Löwdin_charge_e": -0.72, "F–Zn": {"length_Å": 1.935, "range_Å": [1.91, 1.99], "ICOHP_eV": -1.65, "ICOBI": 0.18}}, {"atoms": "1 F, bonded to 3 Zn", "height_over_those_Å": 0.24, "Bader_charge_e": -0.78, "Löwdin_charge_e": -0.73, "F–Zn": {"length_Å": 2.048, "range_Å": [2.01, 2.11], "ICOHP_eV": -1.2, "ICOBI": 0.13}}], "net_change_in_the_count_of_F_atoms, by_their_bonds_to_atoms_other_than_H": {"F with 2": -9, "F with 3": 19, "F with 4": 2}, "lowest_and_highest_added_atom_over_the_starting_top_Å": [-5.93, -1.39], "mean_distance_to_the_nearest_like_added_atom_Å": {"F": 2.71}, "the_surface's_atoms": [{"atoms": "14 Zn, bonded to 1 F of the added atoms", "rise_Å": -0.02, "Bader_charge_e": [1.33, 1.38], "change_of_Löwdin_charge_e": 0.02, "back_bonds_an_atom": {"before": 4.0, "kept": 2.9, "broken": 0.3, "lost_in_the_exchange": 0.9, "new": {"F": 0.5}}, "kept_back_bonds": {"to": "F, O", "length_Å": [1.953, 1.957], "ICOHP_eV": [-1.96, -1.99], "ICOBI": [0.24, 0.248]}}, {"atoms": "6 Zn, bonded to 2 F of the added atoms", "rise_Å": -0.34, "Bader_charge_e": [1.38, 1.45], "change_of_Löwdin_charge_e": 0.01, "back_bonds_an_atom": {"before": 4.0, "kept": 2.5, "broken": 0.3, "lost_in_the_exchange": 1.2, "new": {"F": 0.8, "O": 0.2}}, "kept_back_bonds": {"to": "F, O", "length_Å": [1.925, 1.995], "ICOHP_eV": [-1.88, -1.63], "ICOBI": [0.221, 0.193]}}, {"atoms": "2 Zn, bonded to 3 F of the added atoms", "rise_Å": 0.25, "Bader_charge_e": [1.36, 1.46], "change_of_Löwdin_charge_e": 0.01, "back_bonds_an_atom": {"before": 4.0, "kept": 3.0, "lost_in_the_exchange": 1.0, "new": {"F": 0.5}}, "kept_back_bonds": {"to": "F, O", "length_Å": [1.927, 2.037], "ICOHP_eV": [-1.92, -1.56], "ICOBI": [0.226, 0.19]}}, {"atoms": "1 Zn, bonded to 4 F of the added atoms", "rise_Å": 1.33, "Bader_charge_e": [1.34, 1.51], "change_of_Löwdin_charge_e": 0.08, "back_bonds_an_atom": {"before": 4.0, "kept": 1.0, "lost_in_the_exchange": 3.0, "new": {"F": 1.0}}, "kept_back_bonds": {"to": "F", "length_Å": [1.937, 2.194], "ICOHP_eV": [-1.64, -0.81], "ICOBI": [0.175, 0.085]}}], "broken_back_bonds_in_the_cell": 8}, "levels_eV": {"about": "The edges are the highest filled and lowest empty levels on the mesh, from the vacuum over the top face. The whole slab's are often states of its untreated back, so the upper half's take only levels with a third or more of their weight above about the starting slab's middle, and can jump by 1 eV or more as a level crosses that share. They are a thin slab's, which may be surface states, and aren't the bulk's ionisation energy or electron affinity.", "edges": {"r²SCAN+rVV10": {"before": {"whole_slab": [-7.62, -5.79], "upper_half": [-7.69, -5.79]}, "after": {"whole_slab": [-7.55, -5.65], "upper_half": [-7.71, -5.65]}}, "HSE06": {"before": {"whole_slab": [-8.55, -5.43], "upper_half": [-8.67, -5.43]}, "after": {"whole_slab": [-8.45, -5.25], "upper_half": [-8.68, -5.25]}}}, "rise_of_the_vacuum_level_over_the_held_atoms'_potential": {"r²SCAN+rVV10": -0.06, "RPBE": -0.05, "rev-vdW-DF2": -0.02, "HSE06": -0.1}}, "other_structures": {"others_that_r²SCAN+rVV10_relaxed_to_within_0.01_to_0.2_eV_a_cell": 6, "some_with_other_sites_or_bonds (which needn't be the next lowest)": [{"r²SCAN+rVV10_energy_above_this_one_eV_a_cell": 0.1, "added_atoms": "4 F bonded to 2 Zn; 4 F bonded to 3 Zn, with at least one of those over 0.6 Å above it; 2 F bonded to 3 Zn; 2 F bonded to 4 Zn, with at least one of those over 0.6 Å above it. Broken bonds of the surface's own: 11. New ones: 21."}]}, "structure": {"about": "Relaxed in r²SCAN+rVV10, in Cartesian Å, and without its 56 deepest atoms.", "cell": [[12.903, 0.0, 0.0], [0.0, 10.392, 0.0], [0.0, 0.0, 32.0]], "added": ["F 4.54 5.94 14.37", "F 1.49 5.77 14.12", "F 4.70 4.15 12.38", "F 1.78 3.99 12.26", "F 11.15 8.58 12.09", "F 1.90 8.95 11.92", "F 9.17 1.61 11.92", "F 4.55 8.87 11.90", "F 11.21 3.11 11.88", "F 0.42 1.53 11.83", "F 3.25 4.36 9.94", "F 3.23 9.74 9.83"], "others": ["F 6.52 8.18 14.67", "F 6.29 2.89 14.53", "F 3.20 3.11 14.39", "F 9.48 2.50 14.39", "F 9.62 7.76 14.37", "F 3.26 8.48 14.15", "F 0.08 2.93 14.12", "F 12.90 8.40 13.93", "F 1.46 0.27 13.80", "F 5.12 0.16 13.75", "Zn 11.22 2.40 13.69", "Zn 5.02 7.63 13.59", "Zn 11.31 7.25 13.58", "Zn 3.18 4.90 13.52", "Zn 7.94 7.66 13.46", "Zn 7.81 2.48 13.40", "Zn 1.71 7.52 13.37", "Zn 4.86 2.27 13.33", "Zn 1.75 2.20 13.30", "F 11.30 0.45 13.25", "O 11.34 5.41 13.24", "Zn 3.28 10.14 12.92", "F 8.08 9.61 12.82", "F 8.11 4.42 12.78", "Zn 0.07 9.96 12.39", "Zn 0.02 4.86 12.35", "O 6.47 7.03 12.28", "O 3.34 1.56 12.20", "Zn 6.30 10.35 12.14", "Zn 6.34 5.16 12.12", "O 6.47 1.88 12.11", "F 3.17 6.57 12.09", "Zn 9.83 10.12 12.09", "Zn 9.93 4.99 12.08", "F 9.17 6.90 11.88", "F 0.41 6.83 11.87", "Zn 3.26 7.74 10.45", "Zn 3.24 2.31 10.43", "Zn 6.45 7.73 10.43", "O 12.85 9.71 10.36", "O 12.90 4.54 10.33", "O 6.50 9.71 10.32", "Zn 6.48 2.56 10.32", "O 6.46 4.53 10.27", "Zn 12.89 2.61 10.23", "O 9.67 4.55 10.22", "Zn 9.70 2.58 10.22", "O 9.67 9.73 10.19", "Zn 0.03 7.78 10.18", "Zn 9.67 7.78 10.15", "O 4.83 7.16 9.38", "Zn 1.51 5.22 9.37", "Zn 8.04 0.02 9.37", "Zn 8.04 5.21 9.36", "Zn 11.33 5.15 9.36", "Zn 11.32 10.35 9.36", "Zn 1.41 0.05 9.34", "O 1.70 7.16 9.34", "O 4.85 1.95 9.34", "O 1.64 1.97 9.33", "O 11.31 7.12 9.32", "O 8.01 7.17 9.31", "Zn 4.96 5.22 9.31", "O 11.30 1.92 9.30", "O 8.07 1.97 9.30", "Zn 5.04 0.02 9.29", "O 8.00 4.54 7.52", "O 8.00 9.74 7.52", "O 1.55 9.74 7.52", "O 1.55 4.54 7.52", "O 4.88 9.74 7.48", "O 4.88 4.54 7.48", "O 11.34 9.74 7.48", "O 11.34 4.54 7.48", "Zn 11.33 2.57 7.45", "Zn 4.87 2.57 7.45", "Zn 11.33 7.77 7.45", "Zn 4.88 7.77 7.45", "Zn 1.59 7.78 7.44", "Zn 8.05 7.78 7.44", "Zn 8.05 2.58 7.44", "Zn 1.60 2.58 7.44"]}, "run_times": ["r²SCAN+rVV10 relaxation of the starting surface in our DFT code, with other functionals' single points, 2 runs (144 atoms): 1,115 to 1,361 s each on 16 vCPUs (AMD EPYC, Intel Xeon).", "r²SCAN+rVV10 relaxations of a gas in our DFT code, with other functionals' single points, 5 runs (2 to 3 atoms): 143 to 1,851 s each on 8 vCPUs (AMD EPYC, Intel Xeon).", "relaxations with the treatment undone, on the learned potential PET-MAD-S (1.6): 144 s on 16 vCPUs (Intel Xeon 6975P-C).", "HSE06 single points in our DFT code, from r²SCAN+rVV10's states, 2 runs (144 to 150 atoms): 53 to 86 s each on one H100.", "basin hopping on the learned potentials PET-MAD-XS and PET-MAD-S (1.6), 2 runs (150 atoms): 4,921 to 6,095 s each on 16 vCPUs (AMD EPYC).", "random changes to structures, with no calculation, 2 runs: 8 s each on 4 vCPUs (Intel Xeon).", "relaxations with a learned potential, and not DFT, 2 runs (150 atoms): 19 to 32 s each on one shared H100.", "r²SCAN+rVV10 relaxations of a coverage's candidates in our DFT code, with other functionals' single points (150 atoms): 6,731 s on 16 vCPUs (AMD EPYC 9755).", "r²SCAN+rVV10 relaxations of the surfaces that products leave behind, in our DFT code, with other functionals' single points (147 atoms): 2,050 s on 16 vCPUs (AMD EPYC 9755)."]}